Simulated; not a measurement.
{"formula": "Ga2O3", "space_group": "C2/m", "property": "a dopant's or impurity's charge states, levels and formation energy", "of": {"defect": "Re on Ga's site", "site": ["Ga", "4i", 0.3413, 0, 0.1856]}, "series": ["Guests on Ga's site in Ga2O3 (C2/m)", "Re on Ga's site in different crystals"], "results": {"r²SCAN": {"method": {"name": "r²SCAN supercell at one k-point, searched from several starting structures in PBEsol, corrected for its size, and set against HSE06's band edges, with the energies of the states that are stable or nearly so from a larger supercell of 160 atoms", "program": "VASP 6.6.1 for the supercells and the alignment of the band edges, and our DFT code for the host's permittivities, gap in HSE06 and competing phases, with our own scripts for the search, the relaxations and the size correction", "known_error": "As it's run here, against 33 measured levels of 4d and 5d metals on a site (21 in Si or Ge), this method was 0.18 eV off on average, or 14% of the gap (35% at worst), and mostly too high, where guessing mid-gap is 26% off. Any that it didn't find in the gap (5) count as at its edge. That passed our mark. The tests of the method as it's run here weren't blind: the calculation, and our rules for which values count, were refined after results on those cases had been seen, though nothing was fitted to them. Formation energies were checked only for 8 interstitial 3d metals in Si, and were 0.43 eV (16%) from measured ones on average, and mostly too low.", "formation_energies": "They are VASP's, all lowered by 0.26 eV, which is our DFT code's difference from it on single points at a charge of +1, each with its own elements. That is because VASP's PAW files here are lighter. At a charge of +4 the shifted energy still lies about 0.47 eV above our DFT code's."}, "values": {"host_band_gap_in_HSE06_eV": 4.2, "stable_charges": [4, 3, 2, 1, 0], "further_charges_may_be_stable": true, "transition_levels": [{"charges": "+4/+3", "above_valence_band_eV": 0.38, "below_conduction_band_eV": 3.81}, {"charges": "+3/+2", "above_valence_band_eV": 1.16, "below_conduction_band_eV": 3.04}, {"charges": "+2/+1", "above_valence_band_eV": 1.81, "below_conduction_band_eV": 2.38}, {"charges": "+1/0", "above_valence_band_eV": null, "below_conduction_band_eV": null}], "formation_energy_with_fermi_level_at_valence_band_top_eV": {"+4": -5.38, "+3": -5.0, "+2": -3.84, "+1": -2.03, "0": null}, "formation_energy_with_fermi_level_in_mid_gap_eV": 0.07, "growth_for_these_energies": {"favours_the_defect": "most", "chemical_potentials_from_elements_at_0_K_eV": {"Re": 0.0, "Ga": -1.52}, "in_equilibrium_with": ["elemental Re", "solid ReO₂ from the Materials Project"]}, "unpaired_electrons": {"+4": 0, "+3": 1, "+2": 2, "+1": 3}}, "bader_charges": {"method": "Bader's partition of r²SCAN's density in our DFT code, on VASP's structures and spins, in units of e. They are usually much smaller than formal charges.", "by_the_cell's_charge": {"+4": {"guest": 3.12, "atom_that_it_replaces": 2.03, "nearest_neighbours": [{"element": "O", "count": 6, "mean_charge": -1.13, "in_the_perfect_crystal": -1.33}]}, "+3": {"guest": 2.88, "atom_that_it_replaces": 2.03, "nearest_neighbours": [{"element": "O", "count": 6, "mean_charge": -1.18, "in_the_perfect_crystal": -1.33}]}, "+2": {"guest": 2.61, "atom_that_it_replaces": 2.03, "nearest_neighbours": [{"element": "O", "count": 6, "mean_charge": -1.23, "in_the_perfect_crystal": -1.33}]}, "+1": {"guest": 2.29, "atom_that_it_replaces": 2.03, "nearest_neighbours": [{"element": "O", "count": 6, "mean_charge": -1.27, "in_the_perfect_crystal": -1.33}]}}}, "second_code": {"method": "Our DFT code repeated the stable states in r²SCAN as single points on VASP's structures and spins, with its own PAW files and its own energies of the elements. It then searched each for a lower electronic state, with the spin free and the atoms held. The structures, the band edges, any change in a larger supercell and any hydrogen-like estimate are taken from the first calculation, so those aren't checked.", "levels_above_valence_band": {"(+4/+3)": {"VASP_eV": 0.38, "dft_eV": 0.56, "difference_as_percent_of_the_gap": 4.4}, "(+3/+2)": {"VASP_eV": 1.16, "dft_eV": 1.32, "difference_as_percent_of_the_gap": 3.9}, "(+2/+1)": {"VASP_eV": 1.81, "dft_eV": 1.93, "difference_as_percent_of_the_gap": 2.9}}, "formation_energy_from_the_elements_in_mid_gap": {"dft_eV": 1.59, "difference_as_percent": -14.2}, "search_by_charge": {"+4": "It found no state more than 0.05 eV lower.", "+3": "It found no state more than 0.05 eV lower.", "+2": "It found no state more than 0.05 eV lower.", "+1": "It found no state more than 0.05 eV lower."}}, "g0w0": {"method": "Our DFT code ran G₀W₀ from r²SCAN, without spin–orbit coupling, on the host's own cell, with a k-mesh of 5×3×5, and on the defect's closed shells, with the supercell's 80 sites and one k-point. A closed shell's quasiparticle gives the level with the atoms held, and our own code corrects that for the cell's size, taking its charge as a point. VASP's energy of the relaxation that follows is added where an electron leaves, and subtracted where one arrives. A level that takes several electrons at once is the mean of its steps. These levels weren't converged in the cell's size or checked against measurements, and a d or f level can depend strongly on the functional from which G₀W₀ starts.", "host's_gap_eV": 4.91, "levels": {"(+4/+3)": {"r²SCAN's_level_as_percent_of_HSE06's_gap": 9, "G₀W₀'s_level_above_its_valence_band_eV": 0.45, "as_percent_of_its_gap": 9, "steps": [{"from_charge": 4, "to_charge": 3, "G₀W₀'s_level_with_the_atoms_held_eV": 1.29, "r²SCAN's_relaxation_energy_eV": 0.82, "change_in_a_larger_supercell_eV": -0.02}]}}}}, "HSE06": {"method": {"name": "HSE06 supercell at one k-point, with the atoms relaxed from where r²SCAN left them after a search in PBEsol, and corrected for its size, with r²SCAN's changes of energy in a larger supercell of 160 atoms", "program": "Our DFT code, after the semilocal runs in VASP 6.6.1, with our own scripts for the search, the relaxations and the size correction", "known_error": "As it's run here, against 33 measured levels of 4d and 5d metals on a site (21 in Si or Ge), this method was 0.12 eV off on average, or 10% of the gap (32% at worst), and mostly too high, where guessing mid-gap is 26% off. Any that it didn't find in the gap (6) count as at its edge. That passed our mark. The tests of the method as it's run here weren't blind: the calculation, and our rules for which values count, were refined after results on those cases had been seen, though nothing was fitted to them."}, "values": {"host_band_gap_eV": 4.21, "stable_charges": [4, 3, 2, 1, 0], "further_charges_may_be_stable": true, "transition_levels": [{"charges": "+4/+3", "above_valence_band_eV": 0.33, "below_conduction_band_eV": 3.88}, {"charges": "+3/+2", "above_valence_band_eV": 1.05, "below_conduction_band_eV": 3.16}, {"charges": "+2/+1", "above_valence_band_eV": 1.77, "below_conduction_band_eV": 2.44}, {"charges": "+1/0", "above_valence_band_eV": null, "below_conduction_band_eV": null}], "capture_of_a_carrier": {"charge_before": 2, "captures": "electron", "zero_phonon_line_eV": 2.44, "relaxation_energy_eV": 1.03, "mean_phonon_energy_meV": 85, "huang_rhys_factor": 12.0, "classical_barrier_to_nonradiative_capture_eV": 0.49, "emission_peak_if_radiative_eV": 1.41, "emission_width_at_300_K_eV": 0.72}}}, "DD-RSH-CAM": {"method": {"name": "DD-RSH-CAM supercell at one k-point, with the atoms relaxed from where r²SCAN left them after a search in PBEsol, and corrected for its size, with r²SCAN's changes of energy in a larger supercell of 160 atoms", "program": "Our DFT code, after the semilocal runs in VASP 6.6.1, with our own scripts for the search, the relaxations and the size correction", "known_error": "As it's run here, against 31 measured levels of 4d and 5d metals on a site (21 in Si or Ge), this method was 0.17 eV off on average, or 13% of the gap (32% at worst), and mostly too high, where guessing mid-gap is 25% off. Any that it didn't find in the gap (6) count as at its edge. That passed our mark. It gave no value for 2 more. The tests of the method as it's run here weren't blind: the calculation, and our rules for which values count, were refined after results on those cases had been seen, though nothing was fitted to them."}, "values": {"host_band_gap_eV": 5.72, "stable_charges": [4, 3, 2, 1, 0], "further_charges_may_be_stable": true, "transition_levels": [{"charges": "+4/+3", "above_valence_band_eV": 1.01, "below_conduction_band_eV": 4.71}, {"charges": "+3/+2", "above_valence_band_eV": 1.7, "below_conduction_band_eV": 4.02}, {"charges": "+2/+1", "above_valence_band_eV": 2.43, "below_conduction_band_eV": 3.29}, {"charges": "+1/0", "above_valence_band_eV": 5.39, "below_conduction_band_eV": 0.33}], "capture_of_a_carrier": {"charge_before": 2, "captures": "electron", "zero_phonon_line_eV": 3.29, "relaxation_energy_eV": 1.11, "mean_phonon_energy_meV": 89, "huang_rhys_factor": 12.5, "classical_barrier_to_nonradiative_capture_eV": 1.07, "emission_peak_if_radiative_eV": 2.18, "emission_width_at_300_K_eV": 0.76}}}}, "formation_energy_from_the_elements_in_mid_gap": {"about": "The guest comes from its element at 0 K, and any atom that it replaces returns to its own, so no compound limits their chemical potentials. The Fermi level is in the middle of HSE06's gap, and each method has its own lowest charge there. The elements have r²SCAN's structures and magnetic orders in each method, but for weak moments and moves worth under 0.05 eV, and any change that r²SCAN found in a larger supercell is added in each. Unless it's noted otherwise, the r²SCAN and rev-vdW-DF2 values are VASP's, shifted by our DFT code's difference from it on single points in r²SCAN. The HSE06 value comes from the same code and supercells as its levels, with no dispersion forces. The rev-vdW-DF2 value comes from single points in VASP on r²SCAN's structures and spins, at each charge within 0.5 eV of the lowest in r²SCAN. HSE06's and rev-vdW-DF2's formation energies haven't been checked against measurements. The charge in mid-gap is +1 in r²SCAN, +2 in rev-vdW-DF2. The shift of VASP's values is 0.26 eV downwards.", "r²SCAN": {"program": "VASP, shifted towards our DFT code", "charge": 1, "energy_eV": 1.59}, "HSE06": {"no_value": "It isn't settled in this method."}, "rev-vdW-DF2": {"program": "VASP, shifted towards our DFT code", "charge": 2, "energy_eV": 1.93}, "agreement": {"on_the_sign": "they agree", "spread_eV": 0.34, "spread_as_percent_of_the_mean_size": 19}}, "explaining_quantities": {"about": "These are for the first supercell, and the charges that came out stable, except those whose energy is only an estimate. Each functional relaxes from the last one's structure, and stops once it's predicted to gain under 8 meV more (16 in r²SCAN, after its first step), so distances may be a few hundredths of an Å off its own minimum, or still the last one's. One k-point can split bonds that should be equal, by as much as 6% for a soft centre in a narrow gap, and so a splitting of that size doesn't show a real distortion. A guest's move off its site may be false too. Orbitals are Kohn–Sham ones at the supercell's one k-point, which misses the band edges, and count from that functional's own valence-band top with no correction for the cell's charge, so they aren't transition levels. The nearest atoms needn't all be bonded.", "host_band_edges_on_r²SCAN's_structure_with_the_mean_potentials_aligned": {"r²SCAN": {"valence_band_top_eV": 0.0, "conduction_band_bottom_eV": 3.0}, "HSE06": {"valence_band_top_eV": -0.86, "conduction_band_bottom_eV": 3.34}}, "host_static_permittivity_in_r²SCAN_principal_values": [10.1, 10.5, 12.4], "r²SCAN": {"moments_and_shares": "within VASP's atomic spheres", "nearest_atoms_of_the_replaced_atom_Å": {"O": [1.94, 1.95, 1.95, 2.01, 2.07, 2.07]}, "by_charge": {"+4": {"nearest_atoms_Å": {"O": [1.83, 1.83, 1.9, 1.92, 1.95, 1.95]}, "guest_off_its_site_Å": 0.01, "largest_move_of_a_host_atom_Å": 0.2, "the_cell's_moment_μB": 0, "highest_filled_orbital": {"eV": -0.18, "percent_on_the_guest": 0}, "lowest_empty_orbital": {"eV": 0.88, "percent_on_the_guest": 61}}, "+3": {"nearest_atoms_Å": {"O": [1.89, 1.9, 1.9, 1.91, 2.03, 2.03]}, "guest_off_its_site_Å": 0.02, "largest_move_of_a_host_atom_Å": 0.16, "the_cell's_moment_μB": 1, "moment_on_the_guest_μB": 0.84, "highest_filled_orbital": {"eV": 0.26, "percent_on_the_guest": 57}, "lowest_empty_orbital": {"eV": 1.19, "percent_on_the_guest": 63}}, "+2": {"nearest_atoms_Å": {"O": [1.93, 1.95, 1.96, 2.01, 2.05, 2.05]}, "guest_off_its_site_Å": 0.03, "largest_move_of_a_host_atom_Å": 0.1, "the_cell's_moment_μB": 2, "moment_on_the_guest_μB": 1.66, "highest_filled_orbital": {"eV": 0.94, "percent_on_the_guest": 62}, "lowest_empty_orbital": {"eV": 1.45, "percent_on_the_guest": 66}}, "+1": {"nearest_atoms_Å": {"O": [2.01, 2.01, 2.02, 2.06, 2.07, 2.07]}, "guest_off_its_site_Å": 0.04, "largest_move_of_a_host_atom_Å": 0.1, "the_cell's_moment_μB": 3, "moment_on_the_guest_μB": 2.53, "highest_filled_orbital": {"eV": 1.37, "percent_on_the_guest": 67}, "lowest_empty_orbital": {"eV": 3.52, "percent_on_the_guest": 81}}}}, "HSE06": {"moments_and_shares": "Hirshfeld's and Voronoi's, in our DFT code", "nearest_atoms_of_the_replaced_atom_Å": {"O": [1.94, 1.94, 1.94, 2.01, 2.08, 2.08]}, "by_charge": {"+4": {"nearest_atoms_Å": {"O": [1.79, 1.79, 1.86, 1.9, 1.95, 1.95]}, "guest_off_its_site_Å": 0.04, "largest_move_of_a_host_atom_Å": 0.23, "the_cell's_moment_μB": 0, "highest_filled_orbital": {"eV": -0.19, "percent_on_the_guest": 0}, "lowest_empty_orbital": {"eV": 2.29, "percent_on_the_guest": 50}}, "+3": {"nearest_atoms_Å": {"O": [1.87, 1.87, 1.87, 1.88, 2.01, 2.01]}, "guest_off_its_site_Å": 0.01, "largest_move_of_a_host_atom_Å": 0.19, "the_cell's_moment_μB": 1, "moment_on_the_guest_μB": 0.75, "highest_filled_orbital": {"eV": 0.45, "percent_on_the_guest": 46}, "lowest_empty_orbital": {"eV": 2.62, "percent_on_the_guest": 52}}, "+2": {"nearest_atoms_Å": {"O": [1.87, 1.93, 1.96, 1.99, 2.0, 2.05]}, "guest_off_its_site_Å": 0.04, "largest_move_of_a_host_atom_Å": 0.13, "the_cell's_moment_μB": 2, "moment_on_the_guest_μB": 1.52, "highest_filled_orbital": {"eV": 1.03, "percent_on_the_guest": 50}, "lowest_empty_orbital": {"eV": 3.01, "percent_on_the_guest": 56}}, "+1": {"nearest_atoms_Å": {"O": [1.99, 1.99, 2.0, 2.02, 2.05, 2.05]}, "guest_off_its_site_Å": 0.05, "largest_move_of_a_host_atom_Å": 0.07, "the_cell's_moment_μB": 3, "moment_on_the_guest_μB": 2.33, "highest_filled_orbital": {"eV": 1.59, "percent_on_the_guest": 56}, "lowest_empty_orbital": {"eV": 5.05, "percent_on_the_guest": 26}}}}, "DD-RSH-CAM": {"moments_and_shares": "Hirshfeld's and Voronoi's, in our DFT code", "nearest_atoms_of_the_replaced_atom_Å": {"O": [1.94, 1.94, 1.94, 2.01, 2.08, 2.08]}, "by_charge": {"+4": {"nearest_atoms_Å": {"O": [1.76, 1.77, 1.83, 1.9, 1.95, 1.95]}, "guest_off_its_site_Å": 0.06, "largest_move_of_a_host_atom_Å": 0.24, "the_cell's_moment_μB": 0, "highest_filled_orbital": {"eV": -0.19, "percent_on_the_guest": 0}, "lowest_empty_orbital": {"eV": 3.82, "percent_on_the_guest": 51}}, "+3": {"nearest_atoms_Å": {"O": [1.83, 1.85, 1.85, 1.86, 2.02, 2.02]}, "guest_off_its_site_Å": 0.04, "largest_move_of_a_host_atom_Å": 0.23, "the_cell's_moment_μB": 1, "moment_on_the_guest_μB": 0.78, "highest_filled_orbital": {"eV": 0.38, "percent_on_the_guest": 44}, "lowest_empty_orbital": {"eV": 4.14, "percent_on_the_guest": 53}}, "+2": {"nearest_atoms_Å": {"O": [1.86, 1.93, 1.95, 1.98, 2.0, 2.04]}, "guest_off_its_site_Å": 0.04, "largest_move_of_a_host_atom_Å": 0.13, "the_cell's_moment_μB": 2, "moment_on_the_guest_μB": 1.57, "highest_filled_orbital": {"eV": 0.91, "percent_on_the_guest": 48}, "lowest_empty_orbital": {"eV": 4.5, "percent_on_the_guest": 57}}, "+1": {"nearest_atoms_Å": {"O": [1.99, 1.99, 2.0, 2.02, 2.05, 2.05]}, "guest_off_its_site_Å": 0.05, "largest_move_of_a_host_atom_Å": 0.06, "the_cell's_moment_μB": 3, "moment_on_the_guest_μB": 2.4, "highest_filled_orbital": {"eV": 1.45, "percent_on_the_guest": 54}, "lowest_empty_orbital": {"eV": 6.61, "percent_on_the_guest": 1}}, "0": {"nearest_atoms_Å": {"O": [2.02, 2.04, 2.06, 2.06, 2.13, 2.13]}, "guest_off_its_site_Å": 0.05, "largest_move_of_a_host_atom_Å": 0.11, "the_cell's_moment_μB": 2, "moment_on_the_guest_μB": 1.64, "highest_filled_orbital": {"eV": 4.21, "percent_on_the_guest": 70}, "lowest_empty_orbital": {"eV": 6.69, "percent_on_the_guest": 1}}}}}, "structure": {"host": {"relaxed_in": "r²SCAN", "relaxed_by": "our DFT code", "cell": {"a": 12.256, "b": 3.04, "c": 5.809, "beta": 103.81}, "sites": [["Ga", "4i", 0.0905, 0, 0.2948], ["Ga", "4i", 0.3413, 0, 0.1856], ["O", "4i", 0.1642, 0, 0.6091], ["O", "4i", 0.1733, 0, 0.0635], ["O", "4i", 0.4963, 0, 0.7562]], "starting_structure": "a measured one from the Crystallography Open Database"}, "defect_in_r²SCAN": {"supercell_vectors_Å": [[7.517, 1.52, -5.638], [-6.128, 7.599, -0.002], [4.74, 7.599, 5.643]], "the_16_nearest_atoms_from_the_guest_by_charge_Å": {"+4": [["O", -0.28, 1.38, 1.17], ["O", -0.28, -1.39, 1.16], ["O", 1.87, -0.01, 0.28], ["O", -1.84, 0.0, -0.55], ["O", 0.2, 1.38, -1.36], ["O", 0.21, -1.38, -1.37], ["Ga", 0.01, -3.2, -0.06], ["Ga", 0.0, 3.22, -0.03], ["Ga", -1.79, 1.59, -2.17], ["Ga", -1.79, -1.58, -2.2], ["O", 1.13, 0.01, 3.16], ["Ga", 2.97, 1.59, 0.6], ["Ga", -3.36, 0.0, 0.67], ["Ga", 2.99, -1.58, 0.62], ["O", 2.52, 0.0, -2.38], ["Ga", 0.17, -1.53, 3.1]], "+3": [["O", 1.87, 0.0, 0.26], ["O", -0.28, -1.47, 1.16], ["O", -0.28, 1.47, 1.16], ["O", -1.83, 0.0, -0.56], ["O", 0.18, 1.49, -1.36], ["O", 0.19, -1.48, -1.37], ["Ga", 0.01, -3.15, -0.06], ["Ga", 0.0, 3.16, -0.04], ["Ga", -1.77, 1.59, -2.17], ["Ga", -1.77, -1.59, -2.18], ["O", 1.12, 0.0, 3.16], ["Ga", 0.15, -1.53, 3.05], ["Ga", -3.35, 0.0, 0.67], ["Ga", 0.14, 1.54, 3.05], ["Ga", 2.97, 1.59, 0.6], ["Ga", 2.98, -1.59, 0.62]], "+2": [["O", 1.9, 0.01, 0.31], ["O", -0.34, -1.49, 1.2], ["O", -0.35, 1.51, 1.21], ["O", -1.9, 0.0, -0.64], ["O", 0.15, 1.51, -1.37], ["O", 0.16, -1.51, -1.38], ["Ga", -0.02, -3.12, -0.01], ["Ga", -0.03, 3.13, 0.0], ["Ga", -1.79, -1.55, -2.13], ["Ga", -1.79, 1.57, -2.13], ["O", 1.1, 0.01, 3.2], ["Ga", -3.33, 0.0, 0.65], ["Ga", 2.95, -1.57, 0.64], ["Ga", 2.94, 1.59, 0.63], ["Ga", 0.12, -1.53, 3.04], ["Ga", 0.11, 1.54, 3.04]], "+1": [["O", -0.34, 1.56, 1.22], ["O", -0.34, -1.56, 1.22], ["O", 1.97, 0.0, 0.43], ["O", -1.95, 0.0, -0.64], ["O", 0.15, 1.55, -1.37], ["O", 0.15, -1.55, -1.37], ["Ga", -0.01, 3.11, 0.04], ["Ga", -0.01, -3.11, 0.04], ["Ga", -1.77, -1.55, -2.09], ["Ga", -1.77, 1.55, -2.08], ["Ga", -3.3, 0.0, 0.68], ["Ga", 0.12, 1.53, 3.02], ["Ga", 0.12, -1.53, 3.02], ["Ga", 2.95, -1.55, 0.68], ["Ga", 2.95, 1.56, 0.68], ["O", 2.47, -0.01, -2.35]]}}}, "notes": {"on all the methods": ["Charges from +4 to 0 were calculated, in a supercell of 80 atoms whose images lie 9.5 Å apart. There, at one mean-value k-point, away from Γ, VASP relaxed 102 defect structures with PBEsol, and then, with r²SCAN, the best at each charge that the defect held. A relaxation stops, often at its first step in the second functional, once it is predicted to gain under 4 meV more in the first or 8 meV in the second (16 after its first step), and that gain is counted. One that runs out of steps may have up to 50 meV left. The size correction (after Kumagai and Oba) uses a static permittivity of 10.1 to 12.5 by axis. Of the structures in PBEsol, 20 began from random distortions on the reported site, at charges of +4, +3, +2, +1 and 0. Where PBEsol left other forms near the best there, the lowest few were relaxed in r²SCAN too. That stage found no clearly lower state that is counted. Each of two sites of Ga had its own search through the charges. The numbers here are for the site Ga2, on which the defect costs least in r²SCAN, to within 0.05 eV, at a charge of +1.", "The levels on the other site are only for information, and are from r²SCAN's energies in the first supercell, counted from HSE06's valence-band top. On Ga1 it costs 1.22 eV more in mid-gap, and has (+4/+3) at 0.79 eV; (+3/+2) at 1.76 eV; (+2/+1) at 2.71 eV; (+1/0) at 3.94 eV.", "Only the nearest neighbours are listed, so longer bonds may be left out.", "An element's sites are numbered in the order in which the structure lists them.", "Every value leaves out spin–orbit coupling, which in r²SCAN hardly changes the host's gap. It is strong in the 5d shell of Re, so any level or spin that involves that shell is less sure.", "The host was relaxed with its symmetry kept. On a coarser k-mesh that both codes took, VASP's gap with the supercell's PAW files differs from our DFT code's in HSE06 by −0.022 eV (−0.5%), and in DD-RSH-CAM by −0.020 eV (−0.4%).", "DD-RSH-CAM's share of exact exchange comes from the electronic permittivity in r²SCAN, and wasn't made self-consistent. Fitted to the screening in the random-phase approximation on r²SCAN's bands, its inverse range is 1.48 Å⁻¹.", "The search can still miss a lower structure. In 91 settled defects of a random sample, twelve further random starting structures at each charge that they held lowered the least energy at some Fermi level by over 0.1 eV in 11, in r²SCAN's first supercell. The median of those falls was 0.4 eV (17% of the gap), and the largest 1.9 eV. Counting unstable charges too, 27 of 424 states fell by over 0.1 eV. This record's values include no such further random structures.", "To scale any error here, 0.1 eV is 2.4% of this crystal's gap in HSE06. The tests and other runs of ours that the methods' notes cite mostly used earlier builds of the programs."], "on r²SCAN": ["Aligned by the mean electrostatic potential, HSE06's valence-band top lies 0.86 eV below r²SCAN's, and its conduction-band bottom 0.34 eV above r²SCAN's, whose gap is 3.00 eV with the supercell's settings. Unless it is said below, a deep level stays put while those edges move, so its depth changes by that edge's shift.", "With r²SCAN, VASP also relaxed the states that are stable or nearly so in a larger supercell, of 160 atoms whose images lie 12.2 Å apart, and corrected them likewise. That changed their energies by −0.01 eV at +4, −0.02 eV at +3, −0.02 eV at +2, −0.02 eV at +1 and −0.04 eV at 0. The results include those changes, while the structures and the relaxation that follows a capture are the first cell's. Any other charge takes the change of the nearest one that was repeated. Counting from the valence-band top, the first cell alone gave (+4/+3) at 0.40 eV; (+3/+2) at 1.16 eV; (+2/+1) at 1.81 eV; (+1/0) not settled.", "The level (+1/0) isn't given: a further electron may well be held like the one before it, but this method can't show how deeply. It isn't known whether the defect can turn negative.", "At a charge of +4, it has 6 O at 1.83 to 1.95 Å, where Ga had 6 O at 1.94 to 2.08 Å. At a charge of +3, with one unpaired electron and 77% of the atoms' spin on one Re, it has 6 O at 1.89 to 2.03 Å, where Ga had 6 O at 1.94 to 2.08 Å. At a charge of +2, with two unpaired electrons and 84% of the atoms' spin on one Re, it has 6 O at 1.93 to 2.05 Å, where Ga had 6 O at 1.94 to 2.08 Å. At a charge of +1, with three unpaired electrons and 86% of the atoms' spin on one Re, it has 6 O at 2.01 to 2.07 Å, where Ga had 6 O at 1.94 to 2.08 Å.", "Of that relaxation, 0.37 eV is the correction for the cell's size, mostly for the ions' polarisation beyond it. The motion and its forces are only those within the cell. By the forces that set off that motion, the phonons' mean energy is 82 meV, and so the Huang–Rhys factor is 9.9. That makes the band 0.61 eV wide at half its height in the cold, and 0.63 eV at 300 K. The two states' parabolas cross 0.77 eV up, which is the classical barrier to capture without light. Any error in HSE06's gap passes into these energies. Stiff modes rule the phonons' mean energy, so the Huang–Rhys factor is a lower bound. This isn't the light of a transition within Re's own d or f shells, which wasn't calculated. In our tests of an earlier version of this method in GaN, emission peaks were 0.15 to 0.9 eV too low, or 4 to 26% of its gap.", "Where Re has a partly filled d or f shell, its levels are less sure, since r²SCAN misplaces such a shell.", "These further numbers aren't settled. By r²SCAN's own states, at +4, +3, +2, +1 and 0, (+1/0) lies 0.04 eV inside the conduction band.", "These numbers aren't settled, and are only for information. With the Fermi level at the valence-band top, the formation energy came out at 2.14 eV or less at a charge of 0. A bound isn't a run's energy, but that of the next charge with a weakly bound carrier added.", "O₂ is taken as no richer than at 1000 K and 1 bar, and all else is at 0 K. With the Fermi level less than 2.03 eV above the valence-band top its energy is below zero, so it would form until it had pushed the Fermi level back.", "The size correction reaches 3.0 eV in the first supercell, so the energy at a charge of +4 and +3 is less sure. The level (+4/+3) lies inside r²SCAN's own valence band, and would leave the gap if it moved with that edge to HSE06's. By this method, the last hole at a charge of +4 is bound hardly more deeply, if at all, than one that traps itself in the perfect crystal, which gains 0.68 eV with its self-interaction avoided. So it may belong or pass to the host, and that charge may not be stable. HSE06 often makes so wide a gap too narrow, by a few tenths of an eV or, in the widest, by over 2 eV, so levels may lie further from one edge or both than is given, and one just inside the true gap may be missed. The edges' error also passes into the formation energies of charged states, and of those with a shallow or localised carrier.", "The chemical potentials rest on energies at 0 K in r²SCAN, by our DFT code, of the elements, the host and any competing phases, each relaxed within its symmetry and searched for lower magnetic states in small cells. Those phases were picked from lists of known and predicted crystals by earlier calculations and learned potentials' estimates, so one may have been missed. Unmeasured cells that seem to be only the host with a little of the guest weren't counted."], "on HSE06": ["Our DFT code then relaxed the perfect cell and five of the defect's structures in HSE06, on the same lattice. The perfect cell's atoms moved by up to 0.02 Å, which gained 0.03 eV, and the defect's structures were given the same moves beforehand. The valence-band top and the gap of 4.21 eV are HSE06's by our DFT code for the crystal's own cell, whose atoms were relaxed likewise, but on a k-mesh and with its symmetry kept. That widened the gap by 0.01 eV.", "At each structure's end our DFT code searched for a lower electronic state, with the net spin free. The atoms were held in that search, so it can miss a state that is lower only once they have moved. For the states that count it found none more than 0.03 eV lower.", "With r²SCAN, VASP also relaxed the states that are stable or nearly so in a larger supercell, of 160 atoms whose images lie 12.2 Å apart, and corrected them likewise. That changed their energies by −0.01 eV at +4, −0.02 eV at +3, −0.02 eV at +2, −0.02 eV at +1 and −0.04 eV at 0. HSE06 wasn't run in that cell, and its energies at those charges are given the same changes. Any other charge takes the change of the nearest one that was repeated.", "As the Fermi level rises through the gap, the defect's charge goes from +4 to +3, then +2, then +1, then 0. (+4/+3) lies 0.33 eV above the valence-band top and 3.88 eV below the conduction-band bottom. (+3/+2) lies 1.05 eV above the valence-band top and 3.16 eV below the conduction-band bottom. (+2/+1) lies 1.77 eV above the valence-band top and 2.44 eV below the conduction-band bottom. (+1/0) isn't settled: at a charge of 0, a further electron may well be held like the one before it, but this method can't show by how much. It isn't known whether the defect can turn negative.", "Counting from the valence-band top, the study from r²SCAN's energies, in HSE06's gap of 4.20 eV on r²SCAN's structure, has (+4/+3) at 0.38 eV; (+3/+2) at 1.16 eV; (+2/+1) at 1.81 eV; (+1/0) not settled.", "At a charge of +4, it has 6 O at 1.79 to 1.95 Å, where Ga had 6 O at 1.94 to 2.08 Å. At a charge of +3, with one unpaired electron and 71% of the atoms' spin on one Re, it has 6 O at 1.87 to 2.01 Å, where Ga had 6 O at 1.94 to 2.08 Å. At a charge of +2, with two unpaired electrons and 76% of the atoms' spin on one Re, it has 6 O at 1.87 to 2.05 Å, where Ga had 6 O at 1.94 to 2.08 Å. At a charge of +1, with three unpaired electrons and 78% of the atoms' spin on one Re, it has 6 O at 1.99 to 2.05 Å, where Ga had 6 O at 1.94 to 2.08 Å.", "The defect's own relaxation in HSE06 gained 0.17 eV at +4, 0.10 eV at +3, 0.12 eV at +2, 0.05 eV at +1 and 0.02 eV at 0.", "At a charge of +2 the defect can capture an electron from the conduction-band bottom, which frees 2.44 eV. The atoms then move, by 1.6 amu^½ Å in mass-weighted distance, and give 1.03 eV to phonons, so the emission peaks at 1.41 eV. Of that relaxation, 0.37 eV is the correction for the cell's size, mostly for the ions' polarisation beyond it. The motion and its forces are only those within the cell. By the forces that set off that motion, the phonons' mean energy is 85 meV, and so the Huang–Rhys factor is 12. That makes the band 0.70 eV wide at half its height in the cold, and 0.72 eV at 300 K. The two states' parabolas cross 0.49 eV up, which is the classical barrier to capture without light. Any error in HSE06's gap passes into these energies. Stiff modes rule the phonons' mean energy, so the Huang–Rhys factor is a lower bound. This isn't the light of a transition within Re's own d or f shells, which wasn't calculated. This hybrid's light, as it's calculated here, wasn't checked against measurement.", "Where Re has a partly filled d or f shell, its levels are less sure, since its starting structures and spins come from semilocal functionals, and a hybrid too can misplace such a shell.", "These further numbers aren't settled. By HSE06's own states, at +4, +3, +2, +1 and 0, (+1/0) lies 0.09 eV inside the conduction band.", "In the study in r²SCAN, the last hole at a charge of +4 is bound hardly more deeply, if at all, than one that traps itself in the perfect crystal, which gains 0.68 eV with its self-interaction avoided. So it may belong or pass to the host, and that charge may not be stable. HSE06 often makes so wide a gap too narrow, by a few tenths of an eV or, in the widest, by over 2 eV, so levels may lie further from one edge or both than is given, and one just inside the true gap may be missed."], "on DD-RSH-CAM": ["Our DFT code then relaxed the perfect cell and five of the defect's structures in DD-RSH-CAM, on the same lattice. The perfect cell's atoms moved by up to 0.06 Å, which gained 0.18 eV, and the defect's structures were given the same moves beforehand. The valence-band top and the gap of 5.72 eV are DD-RSH-CAM's by our DFT code for the crystal's own cell, whose atoms were relaxed likewise, but on a k-mesh and with its symmetry kept. That widened the gap by 0.04 eV. DD-RSH-CAM's share of exact exchange falls from 100% at short range to 26% at long range, which is the inverse of the crystal's electronic permittivity, and is half way between at 0.3 Å.", "At each structure's end our DFT code searched for a lower electronic state, with the net spin free. The atoms were held in that search, so it can miss a state that is lower only once they have moved. For the states that count it found none more than 0.03 eV lower.", "With r²SCAN, VASP also relaxed the states that are stable or nearly so in a larger supercell, of 160 atoms whose images lie 12.2 Å apart, and corrected them likewise. That changed their energies by −0.01 eV at +4, −0.02 eV at +3, −0.02 eV at +2, −0.02 eV at +1 and −0.04 eV at 0. DD-RSH-CAM wasn't run in that cell, and its energies at those charges are given the same changes. Any other charge takes the change of the nearest one that was repeated.", "As the Fermi level rises through the gap, the defect's charge goes from +4 to +3, then +2, then +1, then 0. (+4/+3) lies 1.01 eV above the valence-band top and 4.71 eV below the conduction-band bottom. (+3/+2) lies 1.70 eV above the valence-band top and 4.02 eV below the conduction-band bottom. (+2/+1) lies 2.43 eV above the valence-band top and 3.29 eV below the conduction-band bottom. (+1/0) lies 5.39 eV above the valence-band top and 0.33 eV below the conduction-band bottom. No negative state was found to be stable in the gap.", "Counting from the valence-band top, the study from r²SCAN's energies, in HSE06's gap of 4.2 eV, has (+4/+3) at 0.38 eV; (+3/+2) at 1.16 eV; (+2/+1) at 1.81 eV; (+1/0) not settled.", "At a charge of +4, it has 6 O at 1.76 to 1.95 Å, where Ga had 6 O at 1.93 to 2.08 Å. At a charge of +3, with one unpaired electron and 72% of the atoms' spin on one Re, it has 6 O at 1.83 to 2.02 Å, where Ga had 6 O at 1.93 to 2.08 Å. At a charge of +2, with two unpaired electrons and 78% of the atoms' spin on one Re, it has 6 O at 1.86 to 2.04 Å, where Ga had 6 O at 1.93 to 2.08 Å. At a charge of +1, with three unpaired electrons and 80% of the atoms' spin on one Re, it has 6 O at 1.99 to 2.05 Å, where Ga had 6 O at 1.93 to 2.08 Å. At a charge of 0, with two unpaired electrons and 82% of the atoms' spin on one Re, it has 6 O at 2.02 to 2.13 Å, where Ga had 6 O at 1.93 to 2.08 Å.", "The defect's own relaxation in DD-RSH-CAM gained 0.34 eV at +4, 0.21 eV at +3, 0.17 eV at +2, 0.06 eV at +1 and 0.03 eV at 0.", "At a charge of +2 the defect can capture an electron from the conduction-band bottom, which frees 3.29 eV. The atoms then move, by 1.6 amu^½ Å in mass-weighted distance, and give 1.11 eV to phonons, so the emission peaks at 2.18 eV. Of that relaxation, 0.38 eV is the correction for the cell's size, mostly for the ions' polarisation beyond it. The motion and its forces are only those within the cell. By the forces that set off that motion, the phonons' mean energy is 89 meV, and so the Huang–Rhys factor is 13. That makes the band 0.74 eV wide at half its height in the cold, and 0.76 eV at 300 K. The two states' parabolas cross 1.1 eV up, which is the classical barrier to capture without light. Any error in DD-RSH-CAM's gap passes into these energies. Stiff modes rule the phonons' mean energy, so the Huang–Rhys factor is a lower bound. This isn't the light of a transition within Re's own d or f shells, which wasn't calculated. This hybrid's light, as it's calculated here, wasn't checked against measurement.", "Where Re has a partly filled d or f shell, its levels are less sure, since its starting structures and spins come from semilocal functionals, and a hybrid too can misplace such a shell. No run was made at a negative charge, since the search stops where PBEsol shows no level of the defect's own for more electrons, so such a state isn't ruled out.", "In the study in r²SCAN, the last hole at a charge of +4 is bound hardly more deeply, if at all, than one that traps itself in the perfect crystal, which gains 0.68 eV with its self-interaction avoided. So it may belong or pass to the host, and that charge may not be stable. In our tests on oxides of Zn, Cd or main-group metals, DD-RSH-CAM's gap was usually wider than the measured one, in nine of them by 0.7 eV on average. So this gap may be too wide, and levels may lie nearer one edge or both than is given."]}, "run_times": ["HSE06 single point, with a search for lower states, in our DFT code, 2 runs (80 atoms): 228 to 568 s each on 8 vCPUs (AMD EPYC, Intel Xeon).", "HSE06 relaxation, with a search for lower states, in our DFT code (80 atoms): 163 s on 8 vCPUs (AMD EPYC).", "HSE06 band edges of the host in our DFT code (10 atoms): 18 s on 16 vCPUs (AMD EPYC).", "HSE06 relaxation of the host's own cell in our DFT code (10 atoms): 97 s on 8 vCPUs (Intel Xeon).", "HSE06 band edges of the host in our DFT code (10 atoms): 29 s on 8 vCPUs (AMD EPYC).", "HSE06 relaxation, with a search for lower states, in our DFT code, 4 runs (80 atoms): 21 to 33 s each on one H200.", "HSE06 relaxation, with a search for lower states, in our DFT code (80 atoms): 28 s on one H100.", "DD-RSH-CAM single point, with a search for lower states, in our DFT code, 2 runs (80 atoms): 378 to 850 s each on 8 vCPUs (AMD EPYC, Intel Xeon).", "DD-RSH-CAM relaxation, with a search for lower states, in our DFT code (80 atoms): 300 s on 8 vCPUs (AMD EPYC).", "DD-RSH-CAM band edges of the host in our DFT code (10 atoms): 24 s on 16 vCPUs (AMD EPYC).", "DD-RSH-CAM relaxation of the host's own cell in our DFT code (10 atoms): 240 s on 8 vCPUs (Intel Xeon).", "DD-RSH-CAM band edges of the host in our DFT code (10 atoms): 210 s on 8 vCPUs (Intel Xeon).", "DD-RSH-CAM relaxation, with a search for lower states, in our DFT code, 3 runs (80 atoms): 40 to 56 s each on one H100.", "DD-RSH-CAM relaxation, with a search for lower states, in our DFT code, 2 runs (80 atoms): 68 to 77 s each on one H200.", "HSE06 single point of a reference in our DFT code, 2 runs (2 to 4 atoms): 37 to 48 s each on 8 vCPUs (AMD EPYC).", "r²SCAN single point, with a search for lower states, in our DFT code, 5 runs (80 atoms): 55 to 135 s each on 8 vCPUs (AMD EPYC).", "r²SCAN single point of a reference in our DFT code, 2 runs (2 to 4 atoms): 4 to 6 s each on 8 vCPUs (AMD EPYC).", "G₀W₀ of the host in our DFT code (10 atoms): 16 s on 16 vCPUs (AMD EPYC).", "G₀W₀ of a doped supercell in our DFT code (80 atoms): 64 s on 16 vCPUs (AMD EPYC)."]}